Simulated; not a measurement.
{"formula": "Au2AgIn", "space_group": "Fm-3m", "property": "relaxed structure and formation energy", "method": {"name": "r²SCAN", "program": "dft", "known_error": "On alloys and other crystals with few anions or none in our tests, it missed measured formation enthalpies by 0.05 eV per atom and volumes by 1.5% on average. Its competing phases and elements may have used any of our builds. Put on one zero, their energies agreed within 0.13 meV per atom in nine of ten, but about one magnetic run in fifty ended in another state."}, "notes": ["A learned potential took the relaxation's first steps, and DFT finished it. No distortion of lower symmetry was looked for, except any that an order of spins or orbitals brings, so the crystal may be unstable against one.", "The values with spin–orbit coupling rest on a further run, with no atom moved. All the others leave it out.", "The hull is built from a list of measured and predicted phases of these elements, in the same method. Most of those were relaxed by a learned potential and then loosely by DFT, which in a few left the potential's cell as it was.", "In our tests the cohesive energies of 22 transition metals missed by 0.4 eV per atom on average, and a compound carries its elements' errors in proportion.", "The states at the Fermi level are averaged over about 0.1 eV.", "The formation energy is relative to fcc Au, fcc Ag and tetragonal In.", "The relaxed crystal is itself among the listed phases, one from the Materials Project."], "structure": {"cell": {"a": 6.659}, "sites": [["Au", "8c", 0.25, 0.25, 0.25], ["Ag", "4a", 0, 0, 0], ["In", "4b", 0.5, 0.5, 0.5]], "relaxed_in": "r²SCAN", "before_relaxation": {"source": "a calculated one from the Alexandria database", "space_group": "Fm-3m", "cell": {"a": 6.723}, "sites": [["Au", "8c", 0.25, 0.25, 0.25], ["Ag", "4a", 0, 0, 0], ["In", "4b", 0.5, 0.5, 0.5]]}}, "values": {"formation_energy_eV_per_atom": -0.143, "energy_above_hull_meV_per_atom": 36, "cohesive_energy_eV_per_atom": 3.17, "band_gap_eV": 0.0, "states_at_fermi_level_per_eV_per_atom": 0.26, "unenhanced_sommerfeld_coefficient_mJ_per_K2_per_mol_of_atoms": 0.61, "density_g_per_cm3": 13.87, "volume_Å3_per_atom": 18.45, "magnetic_order": "none", "formation_energy_with_spin_orbit_eV_per_atom": -0.138, "band_gap_with_spin_orbit_eV": 0.0, "states_at_fermi_level_with_spin_orbit_per_eV_per_atom": 0.27, "dimensions_of_bonding": 3, "is_polar": false, "nearest_neighbours_Å": {"Au–Ag": 2.88, "Au–In": 2.88}, "neighbours": {"Au": "4 Ag at 2.88 Å, 4 In at 2.88 Å and 6 Au at 3.33 Å", "Ag": "8 Au at 2.88 Å and 6 In at 3.33 Å", "In": "8 Au at 2.88 Å and 6 Ag at 3.33 Å"}, "lowest_mixture_of_other_formulas": [{"formula": "AgAu", "space_group": "P4/mmm", "share_of_atoms": 0.5, "formation_energy_eV_per_atom": -0.079, "structure_is_by_analogy": true}, {"formula": "AuIn", "space_group": "Cmcm", "share_of_atoms": 0.5, "formation_energy_eV_per_atom": -0.28, "structure_is_from": "our own calculations"}], "energy_above_that_mixture_meV_per_atom": 36}, "notes_on_the_results": {"notes": ["Another structure of this formula, one from Alexandria in space group Pmmn, lies 12 meV per atom below the crystal. That structure has a formation energy of −0.155 eV per atom and 18.4 Å³ per atom, and is listed with 8 atoms in its primitive cell. On its own mesh of k-points, that structure's gap is zero in r²SCAN.", "No lower state came from starting with parallel spins."]}, "run_times": {"relaxation_and_ground_state": ["The learned potential PET-MAD, first guess at the structure, which DFT may not use (4 atoms): 12 s on 4 vCPUs (AMD EPYC).", "r²SCAN single point, 4 runs (4 atoms): from 5 s (432 k-points, light settings) to 7 s (5×5×5 k-mesh, spin-polarised) on 4 vCPUs (Intel Xeon), summing to 24 s.", "r²SCAN relaxation, 2 runs (4 atoms): 8 s (8×8×8 k-mesh, 5 steps) and 15 s (14×14×14 k-mesh, 4 steps) on 4 vCPUs (Intel Xeon).", "r²SCAN single point with band energies (4 atoms, 9×9×9 k-mesh, bands at 108 k-points): 8 s on 4 vCPUs (Intel Xeon).", "r²SCAN single point with density of states (4 atoms, 12×12×12 k-mesh): 10 s on 4 vCPUs (Intel Xeon).", "r²SCAN+SOC single point with density of states (4 atoms, 12×12×12 k-mesh): 12 s on 16 vCPUs (Intel Xeon).", "Together these used 8.3 vCPU-minutes."]}}